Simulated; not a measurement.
{"formula": "Ti3Fe4Ge2Si2", "space_group": "Immm", "property": "magnetocrystalline anisotropy and orbital moments", "method": {"name": "r²SCAN with spin–orbit coupling, in the projected form, by second variation, summed by tetrahedra, without the spins' canting", "program": "dft", "known_error": "On 20 ferromagnetic metals in our tests, given their measured structures and orders, it had the measured easy direction for 16 and the anisotropy constant within a factor of two for 10, but another order can reverse its sign. r²SCAN has no unique form for spins that can tilt. On 60 random magnets with small cells, in the DFT code but with smearing, older PAW data and coarser k-meshes, the spin–orbit part in its multicollinear form, which we trust less, differed from the projected form's by a median of 21%, and had the other sign for 6."}, "notes": ["The anisotropy field is 2K/M, the magnetic hardness is √(K/μ₀M²), and the bound on the energy product is for a coercivity as large as that field.", "The anisotropy is for 0 K, and includes the dipolar energy. We haven't tested the orbital moments against measurements.", "An element's sites are numbered as they come in the structure.", "The remaining notes are on the crystal's structure and ground state.", "r²SCAN puts the magnetic metals Cr, Fe and Co too low in energy beside many of their compounds, so one that has been made can seem unstable, most of all where that element is among its competing phases.", "r²SCAN can give a metal moments that are too large, or that the real one lacks, and can choose the wrong order."], "caution": "The crystal's structure or ground state is in some doubt; see the notes after the results.", "structure": {"cell": {"a": 3.621, "b": 6.67, "c": 12.531}, "sites": [["Ti", "2a", 0, 0, 0], ["Ti", "4j", 0.5, 0, 0.3749], ["Fe", "8l", 0, 0.3007, 0.32], ["Ge", "4h", 0, 0.1967, 0.5], ["Si", "4i", 0, 0, 0.2197]], "relaxed_in": "r²SCAN", "starting_structure": "a guess, made by putting other elements into a known structure and scaling its cell"}, "values": {"anisotropy_constant_MJ_per_m3": 0.51, "anisotropy_energy_meV_per_magnetic_atom": 0.12, "easy_axis": "a", "direction_is_clear_of_the_k_point_error": true, "anisotropy_field_T": 2.2, "magnetic_hardness_parameter": 1.37, "bound_on_the_energy_product_kJ_per_m3": 68, "spin_magnetisation_T": 0.59, "orbital_moments_μB": {"spins along a": {"Ti1": 0.015, "Ti2": -0.02, "Fe": 0.062, "Si": -0.001}, "spins along c": {"Ti1": 0.007, "Ti2": -0.01, "Fe": 0.057, "Si": -0.003}}}, "ground_state": {"method": "r²SCAN", "program": "dft", "energy_above_hull_meV_per_atom": 67, "magnetic_order": "ferromagnetic", "kind_of_order_is_decided_in_this_method": false}, "notes_on_the_results": {"notes": ["Spin–orbit coupling is added to the collinear state by second variation. In r²SCAN the spin moments within atomic spheres are Ti1 0.14, Ti2 −0.33, Fe 2.15, Si −0.06 μB. The magnetic atoms are taken to be those of Fe.", "The easiest direction is a. Spins along c cost 0.121 meV per magnetic atom more, and along b, the hardest, 0.123. The barrier between the first two is K = 0.51 MJ/m³, to within about 0.04 from the k-points and how they are summed.", "In meV per magnetic atom, the energy along c less that along a is made of +0.087 from spin–orbit coupling in second variation with smearing, +0.019 from removing the smearing and +0.014 from the dipolar fields between the atoms (without a sample's shape). Half the change in each element's spin–orbit energy is Ti +0.023, Fe +0.067, Ge −0.003, Si −0.001. That splits what two elements cause together equally between them, and would add up to the first part if second order were exact.", "Orbital moments are means over a site's atoms, projected on orthogonalised (Löwdin) atomic orbitals, in second variation, and positive where parallel to the atom's spin.", "The dipolar part is summed over the spin density of the run without spin–orbit coupling. It leaves out each atom's field on itself, taking an atom to be all the points that lie nearest to it. With touching spheres as the atoms, it would be +0.015 meV per magnetic atom, in place of +0.014.", "In its projected form, r²SCAN sees the spin density only along the direction that is being tested, so a tilt of the spins away from that direction has no exchange field. Symmetry lets the spins cant when they lie along some of these directions. The projected form leaves out the energy of that canting, which can exceed the whole anisotropy, and reverse its sign.", "The finest k-mesh has 2,400 points. The directions' energies are summed on it by tetrahedra, which have no smearing but converge more slowly with the k-mesh. The density, the spin and orbital moments and the elements' shares have a Gaussian smearing of 0.1 eV. The PAW data and the cutoff, of 561 eV, are the defaults of the DFT code.", "The remaining notes are on the crystal's structure and ground state.", "The magnetic order is undecided, since the lowest states are too close to rank with confidence."]}, "run_times": {"this_property": ["r²SCAN single point (11 atoms, 300 k-points, spin-polarised): 36 s on 4 vCPUs (Intel Xeon).", "NumPy and SciPy, dipolar sum over the spin density: 6 s on 4 vCPUs (Intel Xeon).", "r²SCAN single point with force-theorem magnetic anisotropy, continued from the converged state (11 atoms, 300 k-points, 2,400-point k-mesh for the non-self-consistent bands, spin-polarised): 6.5 min on 4 vCPUs (Intel Xeon).", "Together these used 29 vCPU-minutes."]}}